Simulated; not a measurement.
{"formula": "AgInTe2", "space_group": "I-42d", "property": "infrared spectrum", "method": {"name": "r²SCAN+rVV10, from the harmonic vibrations at Γ and the Born charges, with the response to a field in r²SCAN", "program": "dft", "known_error": "In our tests of r²SCAN on 200 measured infrared and Raman lines of 41 crystals, half of the frequencies were within 1.6% and nine in ten within 7%, soft ones worst, but no intensity was compared with a measurement."}, "notes": ["By symmetry, the optical modes are A1 + 3B1, seen in Raman spectra alone; 3B2 + 6E, seen in both Raman and infrared spectra; and 2A2, seen in neither.", "The lines are at their harmonic, transverse frequencies. Stability away from Γ wasn't calculated. Only some are described one by one, mostly the strongest. Intensities are areas, averaged over directions and for a mole of the formula as it's written. A relative one has the largest as 100, and is null where symmetry forbids the line. Brackets give the direction of the field that is absorbed. Only the main shares of the kinetic energy are given. A line with no motion named may still stretch bonds.", "The values leave out spin–orbit coupling.", "The remaining notes are on the crystal's structure and ground state.", "r²SCAN+rVV10 puts Cu's and Ag's filled d levels too high, so such a compound's gap is typically 0.6 to 1.1 eV too narrow, and can close.", "With spin–orbit coupling a gap in r²SCAN+rVV10 is usually too narrow, so it needn't be nearer the real one than the gap without."], "caution": "Some of these results are doubtful; see the notes after them.", "structure": {"cell": {"a": 6.481, "c": 12.74}, "sites": [["Ag", "4a", 0, 0, 0], ["In", "4b", 0, 0, 0.5], ["Te", "8d", 0.2459, 0.25, 0.125]], "relaxed_in": "r²SCAN+rVV10", "starting_structure": "a measured one from the Crystallography Open Database"}, "values": {"infrared_active_lines": 9, "strongest_line_cm-1": null}, "measured": ["The measured highest infrared-active phonon that isn't an LO mode is 168 cm⁻¹, by far-infrared reflectivity, on a polycrystal (Nikolic et al., Fizika, 1978).", "A measured frequency includes anharmonicity, which a harmonic one leaves out, and a mode that the measurement doesn't see can lie higher."], "ground_state": {"method": "r²SCAN+rVV10", "program": "dft", "energy_above_hull_meV_per_atom": 0, "magnetic_order": "none"}, "notes_on_the_results": {"notes": ["The response to a field didn't converge with the k-points. The DFT code puts the error of ε∞ at 2.4. So the spectrum's numbers are only as calculated, and none but the number of lines counts as a value.", "Of the other modes, the infrared spectrum allows those at 42, 51 and 168 cm⁻¹, and forbids those at 50, 117, 120, 124 and 135 cm⁻¹.", "The Born charges, as means over directions and each element's atoms, are 1.16 for Ag, 2.78 for In and −1.97 for Te.", "The highest longitudinal wave lies at 179 cm⁻¹."]}, "run_times": {"this_property": ["r²SCAN+rVV10 finite-difference Γ-point phonons with their ground state (8 atoms, 147 k-points): 3.4 min on 16 vCPUs (AMD EPYC).", "r²SCAN DFPT permittivity and Born charges with their ground state, 2 runs (8 atoms): 5.5 min (147 k-points, 320-point k-mesh for the field's response in a reduced basis) and 19 min (600 k-points, 1,920-point k-mesh for the field's response in a reduced basis) on 16 vCPUs (Intel Xeon).", "Together these used 7.3 vCPU-hours."]}}